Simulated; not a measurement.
{"formula": "BaSr2TeO6", "space_group": "P2_1/c", "property": "band gap under pressure", "method": {"name": "r²SCAN, from cells of slightly less and more volume with the shape and atoms relaxed, at 0 K", "program": "dft", "known_error": "In our tests of r²SCAN on nine mostly stiff crystals without moments, the gap's dE/d ln V was on average 1.0 eV from the measured one and its dE/dP 7 meV per GPa, though a soft crystal's error per GPa can be many times that."}, "notes": ["The slopes leave out spin–orbit coupling, which can change them.", "The remaining notes are on the crystal's structure and ground state.", "The gap in r²SCAN is typically 20 to 30% too narrow, by our tests."], "values": {"gap_slope_with_pressure_meV_per_GPa": 68.0, "gap_slope_with_log_volume_eV": -6.65, "least_direct_gap_slope_with_log_volume_eV": -7.69, "hydrostatic_bulk_modulus_GPa": 97.8}, "structure": {"cell": {"a": 5.91, "b": 6.292, "c": 10.334, "beta": 124.14}, "sites": [["Ba", "2a", 0, 0, 0], ["Sr", "4e", 0.2232, 0.0438, 0.7365], ["Te", "2d", 0.5, 0, 0.5], ["O", "4e", 0.1942, 0.1632, 0.4657], ["O", "4e", 0.2591, 0.7477, 0.9115], ["O", "4e", 0.4085, 0.0814, 0.2945]], "relaxed_in": "r²SCAN", "starting_structure": "a calculated one from the Alexandria database"}, "ground_state": {"method": "r²SCAN", "program": "dft", "energy_above_hull_meV_per_atom": 78, "band_gap_eV": 3.9, "band_gap_with_spin_orbit_eV": 3.91, "magnetic_order": "none"}, "notes_on_the_results": {"notes": ["With 2% less and more volume (steps of 0.02 in ln V), and the shape and atoms relaxed, the pressure changes by +2.05 and −1.86 GPa, which is a bulk modulus of 97.8 GPa. Each 1% of volume changes a by 0.27%, b by 0.28% and c by 0.43%, and the angles too.", "The r²SCAN gap changes by +133 meV when squeezed and by −133 meV when stretched, so dE/d ln V is −6.65 eV and dE/dP is 68.0 meV per GPa.", "The least direct gap changes by +154 meV when squeezed and by −154 meV when stretched, so its dE/d ln V is −7.69 eV and its dE/dP is 78.7 meV per GPa."]}, "run_times": {"this_property": ["r²SCAN relaxation in a fixed cell, 7 runs (20 atoms, 120 k-points): from 17 s (3 steps) to 27 s (4 steps) on 16 vCPUs (AMD EPYC), summing to 2.5 min.", "r²SCAN single point with band energies, 3 runs (20 atoms, 36 k-points): from 9 s to 12 s (both of those: bands at 49 k-points) on 16 vCPUs (AMD EPYC), summing to 32 s.", "Together these used 49 vCPU-minutes."]}}